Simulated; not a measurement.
{"formula": "PdU2S4", "space_group": "Fdd2", "property": "surface energy and band edges", "of": {"face": "(0 1 1)", "terminations": ["S, with Pd at 0.16 Å beneath it as cut", "S, with S at 0.68 Å and U at 1.13 Å beneath it as cut"]}, "method": {"name": "r²SCAN on a slab", "program": "dft", "known_error": "Magnets with a gap are untested, and on ten faces of other crystals ionisation energies were on average 0.8 eV too low in r²SCAN and 0.4 eV off in HSE06, and up to 1.7 and 1.1 too low."}, "notes": ["The slab was started in the crystal's magnetic order, and no other was tried at the face.", "Its f electrons can settle in other orbitals than the crystal's, which isn't checked directly. In our tests that moved a metal's surface energy by about 0.1 J/m², and made an oxide's far too high.", "The band edges given are the crystal's own.", "The surface stress is rough: in our test on one face of a metal, it went from 0.8 to 1.9 N/m with the mesh and the thickness.", "The moments are sizes, for each element's outermost atoms, however deep those lie. Each is within a sphere whose radius is about 0.4 of its atom's shortest bond, so a change in that bond at the face changes the value by that alone.", "The cut breaks 9.5 U–S (2.77 to 2.86 Å) and 2.4 Pd–S (2.39 Å) bonds per nm², besides 2.4 Pd–U (3.16 Å) contacts, for the two new faces together.", "The slab's two sides differ, so its energy and stress are their means, and any pair of numbers is in the order of the terminations.", "The slab's atoms weren't shaken in DFT, so any distortion that orders the orbitals at the face may have been missed. In our tests with a U on six faces whose ions have a choice of orbitals, shaking lowered two surface energies, by 12 and 23%.", "The slab is bare and stoichiometric. A learned potential (PET-OMat) chose its cut and starting positions, from which r²SCAN relaxed it, with its middle held. A reconstruction may have been missed.", "The remaining notes are on the crystal's structure and ground state.", "A partly filled 5f shell has several states in r²SCAN, and a calculation can end in one that is up to 0.1 eV per atom above the lowest, with another gap and another ranking of the magnetic orders.", "The ground state's moments on uranium are the spins alone, without the orbital moments that spin–orbit coupling brings. The real moments on uranium, and their order, may be quite different, or they may vanish.", "r²SCAN puts the filled 5f levels of uranium too high and the empty ones too low, so the real gap may be much wider than r²SCAN's.", "With spin–orbit coupling a gap in r²SCAN is usually too narrow, so it needn't be nearer the real one than the gap without.", "r²SCAN can choose the wrong magnetic order, or give one to a crystal that really has none."], "caution": "Some of these results are doubtful; see the notes after them.", "structure": {"cell": {"a": 10.788, "b": 13.202, "c": 8.473}, "sites": [["Pd", "8a", 0, 0, 0], ["U", "16b", 0.0452, 0.2255, 0.8902], ["S", "16b", 0.0295, 0.1258, 0.6029], ["S", "16b", 0.0828, 0.1388, 0.1846]], "relaxed_in": "r²SCAN", "starting_structure": "a measured one from the Crystallography Open Database", "slab": {"atoms": 70, "thickness_A": 17.8, "surface_cell": {"a": 7.84, "b": 10.79, "gamma": 90.0}}}, "values": {"mean_surface_energy_J_per_m2": 0.56, "ionisation_energy_eV": [5.0, 4.95], "electron_affinity_eV": [4.89, 4.85], "work_function_eV": [4.98, 4.93], "mean_tensile_surface_stress_averaged_over_directions_N_per_m": 1.8, "outer_atoms_move_out_from_slab_middle_A": [{"S": -0.01}, {"S": -0.07}], "moment_within_spheres_of_topmost_atoms_μB": [{"U": 2.04}, {"U": 1.95}], "their_moment_within_spheres_in_the_crystal_μB": [{"U": 1.94}, {"U": 1.94}]}, "ground_state": {"method": "r²SCAN", "program": "dft", "energy_above_hull_meV_per_atom": 0, "magnetic_order": "ferromagnetic"}, "notes_on_the_results": {"notes": ["Relaxing forms new Pd–S bonds of 2.40 Å in place of severed ones.", "It moves Pd atoms by up to 1.9 Å, so the values are of a face that has rearranged, and may no longer end as it was cut.", "The slab has next to no gap. That may be because its faces have states of their own or charge passes between them, but also because its d or f electrons have filled other orbitals than in the crystal, so all its values are doubtful.", "A calculation of the band edges in HSE06 failed.", "The values leave out spin–orbit coupling, which takes the crystal's gap from 0.11 to 0.00 eV, and can move both band edges. If it inverts the bands, the real face may have states that cross the gap."]}, "run_times": {"this_property": ["The learned potential PET-OMat, first guess at the structure, which DFT may not use (14 atoms): 10 s on 4 vCPUs (AMD EPYC).", "The learned potential PET-OMat, screening and relaxations of candidate slabs, 4 runs (at most 96 atoms): from 46 s (1 face) to 3.9 min (13 faces) on 16 vCPUs (Intel Xeon), summing to 7.1 min.", "r²SCAN single point, 19 runs (spin-polarised): from 2.2 min (14 atoms, 120 k-points) to 60 min (84 atoms, 12 k-points, cell with vacuum) on 16 vCPUs (Intel Xeon), summing to 5.4 h.", "r²SCAN single point, 6 runs (spin-polarised): from 26 min (28 atoms, 385 k-points) to 84 min (112 atoms, 24 k-points, cell with vacuum) on 32 vCPUs (Intel Xeon), summing to 5.2 h.", "r²SCAN relaxation in a fixed cell, 7 runs (spin-polarised, cell with vacuum): from 6.3 min (56 atoms, 6 k-points, 9 steps) to 27 min (70 atoms, 8 k-points, 8 steps) on 16 vCPUs, summing to 2.1 h.", "r²SCAN relaxation in a fixed cell, 2 runs (spin-polarised, cell with vacuum): 25 min (84 atoms, 15 k-points, 6 steps) and 58 min (112 atoms, 12 k-points, 13 steps) on 32 vCPUs (Intel Xeon).", "r²SCAN single point with band energies (70 atoms, 42 k-points, bands at 14 k-points, spin-polarised, cell with vacuum): 33 min on 16 vCPUs (Intel Xeon).", "r²SCAN single point with band energies, 2 runs (14 atoms, bands at 1 k-point, spin-polarised): 51 s (3×3×3 k-mesh) and 82 s (75 k-points) on 4 vCPUs (Intel Xeon).", "HSE06 single point with band energies (14 atoms, 3×3×3 k-mesh, bands at 1 k-point, spin-polarised): 20 min on 16 vCPUs (AMD EPYC).", "PBEsol+U single point, 2 runs (14 atoms, 16 k-points, spin-polarised): 28 s to 3.7 min each on 4 vCPUs (AMD EPYC).", "PBEsol+U search for the lowest filling of the orbitals (14 atoms, 16 k-points, spin-polarised, light settings): 5.8 min on 4 vCPUs (AMD EPYC).", "HSE06 single point with band energies, with its SCF unconverged, 2 runs (14 atoms, 3×3×3 k-mesh, bands at 1 k-point, spin-polarised): 2.0 to 3.9 min each on 16 vCPUs (Intel Xeon).", "HSE06 single point, with its SCF unconverged, 2 runs (42 atoms, 6 k-points, spin-polarised, cell with vacuum): 14 to 17 min each on 16 vCPUs (Intel Xeon).", "HSE06 single point, with its SCF unconverged, 4 runs (6 k-points, spin-polarised, cell with vacuum): from 21 min (56 atoms) to 2.1 h (70 atoms) on 32 vCPUs (Intel Xeon), summing to 4.4 h.", "r²SCAN single point, with its SCF unconverged, 2 runs (112 atoms, 10 k-points, spin-polarised, cell with vacuum): 76 min to 2.8 h each on 32 vCPUs (Intel Xeon).", "r²SCAN single point, out of memory (112 atoms, 10 k-points, spin-polarised, cell with vacuum): 2 s on 32 vCPUs (Intel Xeon).", "Together these used 626 vCPU-hours.", "These runs were for 5 cuts of its faces together."]}}